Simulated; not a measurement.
{"formula": "MnFeB3", "space_group": "Cmcm", "property": "orbital make-up of the electronic states", "method": {"name": "r²SCAN, with Löwdin's projections of the states", "program": "our DFT code", "known_error": "In our tests on 61 crystals, our DFT code and VASP agreed within 0.05 eV on a centre and 1 point on a share nine times in ten, but another choice of orbitals often changes a share by 10 to 60% of itself, and typically moves a centre by 0.1 eV, or by 0.3 for an early metal's d and 0.7 for a metal's p."}, "notes": ["Our DFT code projects the states on free atoms' orbitals, made orthogonal by Löwdin's method, and our own script averages over energy, so counts and shares are approximate.", "A shell's centre is the mean energy of the middle 80% of its filled states, over all its element's atoms, and its marks are the means around their 10% and 90% points. Its count includes its share of the bonds, so a formally empty shell has one too.", "Energies are from the Fermi level, and states are counted down to −12 eV, or −17 for B 2p. A shell may have gaps between its marks, so its centre is a mean and needn't be a level. Weight in a distant band can pull a mark far out, and the centre too.", "Densities of states are of both spins, and are converged to about 5%, except beside narrow peaks and in dips. Those at the Fermi level are averaged over about 0.1 eV, so beside a steep edge they take in its tail.", "The rest of the states lies in shells that aren't named, such as most elements' outer s, or in no orbital, as between the atoms. Most metals' empty p shells aren't projected on, so their neighbours' counts and shares take in part of that weight.", "The remaining notes are on the crystal's structure and ground state.", "r²SCAN puts the magnetic metals Cr, Fe and Co too low in energy beside many of their compounds, so one that has been made can seem unstable, most of all where that element is among its competing phases.", "r²SCAN can give a metal moments that are too large, or that the real one lacks, and can choose the wrong order."], "caution": "The crystal's structure or ground state is in some doubt; see the notes after the results.", "values": {"filled_shells": {"Mn 3d": {"electrons_per_atom": 5.7, "centre_eV": -3.24, "lower_mark_eV": -6.6, "upper_mark_eV": -0.9}, "Fe 3d": {"electrons_per_atom": 6.7, "centre_eV": -3.07, "lower_mark_eV": -5.8, "upper_mark_eV": -0.8}, "B 2p": {"electrons_per_atom": 2.7, "centre_eV": -6.02, "lower_mark_eV": -10.9, "upper_mark_eV": -2.2}}, "states_at_the_fermi_level_per_eV_per_atom": 0.25, "mean_states_per_eV_per_atom_in_ranges_from_the_fermi_level": {"−1.5 to 0 eV": 0.39, "−0.3 to 0 eV": 0.31, "0 to 0.3 eV": 0.25, "0 to 1.5 eV": 0.4}, "shares_at_the_fermi_level_percent": {"Fe 3d": 46, "Mn 3d": 32, "B 2p": 18, "the rest": 4}, "states_at_the_fermi_level_per_eV_per_atom_of_its_element": {"Mn 3d": 0.41, "Fe 3d": 0.58, "B 2p": 0.076}}, "structure": {"cell": {"a": 2.939, "b": 18.027, "c": 2.974}, "sites": [["Mn", "4c", 0, 0.0722, 0.25], ["Fe", "4c", 0, 0.7959, 0.25], ["B", "4c", 0, 0.3796, 0.25], ["B", "4c", 0, 0.4756, 0.25], ["B", "4c", 0, 0.6739, 0.25]], "relaxed_in": "r²SCAN", "starting_structure": "a calculated one from the Alexandria database"}, "ground_state": {"method": "r²SCAN", "program": "our DFT code", "energy_above_hull_meV_per_atom": 31, "magnetic_order": "antiferromagnetic"}, "notes_on_the_results": {"notes": ["Within 1.5 eV of the Fermi level the density of states, per eV and atom and averaged over about 0.1 eV, is highest (0.84) at the upper end of that range. Within 1.5 eV of the Fermi level it is lowest (0.20) at +0.30 eV.", "The remaining notes are on the crystal's structure and ground state.", "In its magnetic order, a distortion shifts atoms by up to 0.03 Å, which is averaged out in the structure that is given."]}, "run_times": {"this_property": ["Our DFT code, r²SCAN single point with density of states (20 atoms, 288 k-points, 2,112-point k-mesh for the density of states, spin-polarised): 1.9 min on 16 vCPUs (AMD EPYC)."]}}